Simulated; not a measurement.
{"formula": "Ba2ZrTiO6", "space_group": "Fm-3m", "property": "large polarons", "method": {"name": "r²SCAN, by Fröhlich's model and Feynman's solution of it, from the band masses, the Born charges and the vibrations at Γ", "program": "dft", "known_error": "In our tests on six simple semiconductors and halides, the electrons' coupling lay within 20% of the value that follows from measurements in five (listed by Devreese, arXiv:cond-mat/0004497) and was half of it in CuCl (whose measured phonon we took from memory), and holes, edges of d or f bands and compounds of Pb, Bi or Po weren't tested."}, "notes": ["Masses are in electron masses, at the polar phonons' energy from each band edge, and α is the Fröhlich coupling. The model leaves out short-range forces, which can trap a carrier whatever its α.", "The remaining notes are on the crystal's structure and ground state.", "The gap in r²SCAN is typically 20 to 30% too narrow, by our tests."], "caution": "Some of these results are doubtful; see the notes after them.", "values": {"electron_frohlich_coupling": 2.31, "electron_polaron_binding_meV": 189, "electron_polaron_mass_m_e": 1.2, "hole_frohlich_coupling": 3.37, "hole_polaron_binding_meV": 280, "hole_polaron_mass_m_e": 4.2, "mean_longitudinal_polar_phonon_meV": 79}, "structure": {"cell": {"a": 8.191}, "sites": [["Ba", "8c", 0.25, 0.25, 0.25], ["Zr", "4a", 0, 0, 0], ["Ti", "4b", 0.5, 0.5, 0.5], ["O", "24e", 0.2573, 0, 0]], "relaxed_in": "r²SCAN", "starting_structure": "a calculated one from the Open Quantum Materials Database"}, "ground_state": {"method": "r²SCAN", "program": "dft", "energy_above_hull_meV_per_atom": 1, "magnetic_order": "none"}, "notes_on_the_results": {"notes": ["ε∞ is 5.13 and ε₀ is 130, and 1/ε∞ − 1/ε₀, as a mean over directions, is 0.187. The longitudinal polar modes that screen most lie between 55 and 84 meV.", "Electrons, at Γ: the conductivity mass is 0.75, and α uses ⟨√m⟩² = 0.88, over 3 bands. Summed over the polar modes, α is 2.31, and with a mean phonon of 79 meV the length √(ħ/2mω) is 7.4 Å. The polaron is bound by 189 meV, and its mass is 1.2. The bands' mixing, which is left out, would make the polaron heavier. By direction and band, the masses run from about 0.47 to 6.2 or more, so one mass stands for them only roughly.", "Holes, at Γ: the conductivity mass is 1.8, and α uses ⟨√m⟩² = 1.9, over 3 bands. Summed over the polar modes, α is 3.37, and with a mean phonon of 79 meV the length √(ħ/2mω) is 5.1 Å. The polaron is bound by 280 meV, and its mass is 4.2. The bands' mixing, which is left out, would make the polaron heavier. By direction and band, the masses run from about 0.87 to 15 or more, so one mass stands for them only roughly. So heavy a carrier, with so short a length, may really be a small polaron, which this model doesn't describe."]}, "run_times": {"this_property": ["r²SCAN DFPT Γ-point phonons, permittivity and Born charges with their ground state (10 atoms, 5×5×5 k-mesh, 5×5×5 k-mesh for the density and further k-points of its own for the field's response): 14 s on 16 vCPUs (AMD EPYC).", "r²SCAN single point with band energies (10 atoms, 4×4×4 k-mesh, bands at 49 k-points): 5 s on 4 vCPUs (AMD EPYC).", "Together these used 4.1 vCPU-minutes."]}}